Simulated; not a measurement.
{"formula": "Ir2GaAl", "space_group": "P4/mmm", "property": "Bader charges", "method": {"name": "r²SCAN, with Bader's analysis of the density", "program": "our DFT code", "known_error": "In our tests on over 100 crystals, our DFT code's and VASP's mean charges of an element differed by 0.01 e in the median, and by about 0.3 e at most, in perchlorates, where our DFT code's match a calculation with all the electrons."}, "notes": ["A Bader charge is not an oxidation state: in a salt it's usually smaller, and in an alloy it also counts how the atoms share the space.", "Our own script averages the atoms' charges, and gives any maximum of the density on a bond between two like atoms of a non-metal or metalloid to those atoms.", "Electrons between the atoms, as in an electride, count as an atom's unless the density has a maximum there.", "The values leave out spin–orbit coupling."], "values": {"mean_charges_e": {"Ir": -1.59, "Ga": 0.89, "Al": 2.29}, "mean_basin_volumes_Å3": {"Ir": 20.3, "Ga": 9.7, "Al": 4.2}}, "structure": {"cell": {"a": 3.009, "c": 6.017}, "sites": [["Ir", "2g", 0, 0, 0.2522], ["Ga", "1c", 0.5, 0.5, 0], ["Al", "1d", 0.5, 0.5, 0.5]], "relaxed_in": "r²SCAN", "starting_structure": "a calculated one from the Alexandria database"}, "ground_state": {"method": "r²SCAN", "program": "our DFT code", "energy_above_hull_meV_per_atom": 11, "magnetic_order": "none"}, "run_times": {"this_property": ["Our DFT code, r²SCAN single point with Bader charges (4 atoms, 3,872 k-points): 18 s on 4 vCPUs (AMD EPYC)."]}}